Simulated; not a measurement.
{"formula": "Mg2GaTaN4", "space_group": "Pmn2_1", "property": "band gap under pressure", "method": {"name": "r²SCAN, from cells of slightly less and more volume with the shape and atoms relaxed, at 0 K", "program": "dft", "known_error": "In our tests of r²SCAN on nine mostly stiff crystals without moments, the gap's dE/d ln V was on average 1.0 eV from the measured one and its dE/dP 7 meV per GPa, though a soft crystal's error per GPa can be many times that."}, "notes": ["The slopes leave out spin–orbit coupling, which can change them.", "The remaining notes are on the crystal's structure and ground state.", "The gap in r²SCAN is typically 20 to 30% too narrow, by our tests."], "structure": {"cell": {"a": 6.621, "b": 5.839, "c": 5.23}, "sites": [["Mg", "4b", 0.2497, 0.1668, 0], ["Ga", "2a", 0, 0.3329, 0.4935], ["Ta", "2a", 0, 0.6603, 0.9943], ["N", "2a", 0, 0.3493, 0.1199], ["N", "2a", 0, 0.6479, 0.6251], ["N", "4b", 0.2484, 0.8201, 0.096]], "relaxed_in": "r²SCAN", "starting_structure": "a calculated one from the Alexandria database"}, "values": {"gap_slope_with_pressure_meV_per_GPa": 28.6, "gap_slope_with_log_volume_eV": -4.22, "least_direct_gap_slope_with_log_volume_eV": -3.83, "hydrostatic_bulk_modulus_GPa": 148}, "ground_state": {"method": "r²SCAN", "program": "dft", "energy_above_hull_meV_per_atom": 62, "band_gap_eV": 3.58, "band_gap_with_spin_orbit_eV": 3.55, "magnetic_order": "none"}, "notes_on_the_results": {"notes": ["With 2% less and more volume (steps of 0.02 in ln V), and the shape and atoms relaxed, the pressure changes by +3.07 and −2.84 GPa, which is a bulk modulus of 148 GPa. Each 1% of volume changes a by 0.25%, b by 0.28% and c by 0.47%.", "The r²SCAN gap changes by +80 meV when squeezed and by −89 meV when stretched, so dE/d ln V is −4.22 eV and dE/dP is 28.6 meV per GPa.", "The least direct gap changes by +74 meV when squeezed and by −79 meV when stretched, so its dE/d ln V is −3.83 eV and its dE/dP is 25.9 meV per GPa."]}, "run_times": {"this_property": ["r²SCAN relaxation in a fixed cell, 8 runs (16 atoms, 200 k-points): from 11 s (2 steps) to 22 s (5 steps) on 16 vCPUs (AMD EPYC), summing to 2.1 min.", "r²SCAN single point with band energies, 3 runs (16 atoms, 48 k-points, bands at 44 k-points): 17 to 18 s each on 4 vCPUs (AMD EPYC), summing to 53 s.", "Together these used 38 vCPU-minutes."]}}